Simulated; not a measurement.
{"material": "Zn₀.₈₇₅Mg₀.₁₂₅S₀.₃₇₅Se₀.₆₂₅/Ge on MgS₀.₈₁₂₅Se₀.₁₈₇₅(110)", "family": "junctions between semiconductors of different families", "design": {"substrate": "MgS0.8125Se0.1875", "face": "110", "first": "Zn0.875Mg0.125S0.375Se0.625", "second": "Ge"}, "junction": "Zn₀.₈₇₅Mg₀.₁₂₅S₀.₃₇₅Se₀.₆₂₅/Ge on MgS₀.₈₁₂₅Se₀.₁₈₇₅(110)", "substrate": "MgS0.8125Se0.1875", "face": "110", "method": "VASP. Each layer is strained to the substrate's lattice and relaxed in r²SCAN+rVV10. Its band edges are HSE06's, plus the shift that spin–orbit coupling gives the valence edge in r²SCAN. A superlattice of the two, relaxed in r²SCAN, lines them up. An alloy's conduction edge is the centre of its lowest unfolded valley. Its valence edge comes from the centre of its cell's three top levels, split again by the standard three-band formula, with its parents' calculated splitting under this strain and the cell's own strength of spin–orbit coupling.", "check_against_measurements": {"summary": "Against 14 measured junctions between families, the barrier for holes missed by 0.38 eV on average and by up to 0.75. Ten have germanium or its tin alloy as one side, six of them from one laboratory, and all ten steps came out too large in size. Only two join a III–V to a II–VI, and both came out about 0.2 eV too small. The other two, with silicon and copper chloride, came out 0.6 eV too small, and silicon-rich layers were left out of these rules after that was seen. Ten were measured on (001), where the offset depends on the interface's make-up, and all were calculated on (110). Barriers for electrons missed by 0.34 on average, their changes were no better than predicting none, and the gaps weren't scored.", "properties": {"barrier for holes": {"bar": "missed, with values 0.38 eV off on average against a bar of 0.34, though its error in a change is 0.17 where predicting no change has 0.49", "least_change_taken_as_resolved": "0.65 eV"}}, "failed": {"barrier for electrons": "an error in a change of 0.34 eV, against a bar of 0.17 and 0.33 for predicting no change"}}, "limits": "The atoms are at rest and the interfaces abrupt. Each layer is taken as coherent and uniform, whether or not it could be grown so. This method's gaps are mostly too small, by up to about 0.3 eV in cubic III–V compounds, 0.5 in cubic II–VI ones and 0.9 in ZnO, so it can close a narrow gap that is really open. Real interfaces between families mix and dope each other, which is left out. Against the centre of the top levels in cells of 256 atoms, in r²SCAN without spin–orbit coupling, an alloy's valence edge was mostly within 0.04 eV, but up to 0.12 too low in alloys of very unlike anions, whose highest, partly localised level lay up to 0.18 above it. The small cell also mixes the valleys, so the conduction edge can lie 0.3 eV above the cell's lowest level, and is then uncertain by about 0.1.", "definition": "A barrier is the step in energy that a carrier meets in passing from the first layer into the second, as the mean of the superlattice's two interfaces. For electrons it is the second layer's conduction edge less the first's, and for holes the first layer's valence edge less the second's.", "barriers_eV": {"HSE06": {"electrons": -0.115, "holes": -1.751}, "HSE06 with spin–orbit coupling": {"electrons": -0.115, "holes": -1.77}}, "alignment_as_calculated": "of type I, with both carriers in the second layer, though its smaller barrier is near enough to zero for the method's error to change the type", "first_layer": {"material": "Zn0.875Mg0.125S0.375Se0.625", "cell": "one special quasirandom structure of 32 atoms", "unstrained_a_by_Vegards_law_A": 5.579, "mean_strain_in_plane_percent": 2.19, "strain_along_growth_axis_percent": -1.54, "mean_tensile_stress_in_plane_GPa": 2.8, "mean_bond_lengths_A": {"Mg–S": 2.451, "Mg–Se": 2.548, "Zn–S": 2.371, "Zn–Se": 2.466}, "band_gap_eV": {"HSE06": 2.498, "HSE06 with spin–orbit coupling": 2.446}, "HSE06_valleys_above_conduction_edge_eV": {"Γ": [0.0], "L": [1.18, 1.19, 1.46, 1.46], "X": [1.37, 1.36, 1.31], "Δ": [1.49, 1.49, 1.45]}, "splitting_of_top_two_valence_bands_from_its_parents_under_this_strain_eV": 0.17, "small_cells_own_highest_level_above_the_valence_edge_eV": 0.032, "structure_before_relaxing": {"cell_A": [[8.062, 0.0, 0.0], [0.0, 11.402, 0.0], [0.0, 0.0, 7.788]], "symbols": ["Zn", "S", "Zn", "S", "Mg", "S", "Zn", "S", "Zn", "S", "Zn", "Se", "Zn", "Se", "Zn", "Se", "Zn", "S", "Zn", "Se", "Mg", "Se", "Zn", "Se", "Zn", "Se", "Zn", "Se", "Zn", "Se", "Zn", "Se"], "positions_A": [[0.0, 0.0, 0.974], [0.0, 1.425, 2.921], [2.016, 2.85, 2.921], [2.016, 4.276, 0.974], [0.0, 0.0, 4.868], [0.0, 1.425, 6.815], [2.016, 2.85, 6.815], [2.016, 4.276, 4.868], [0.0, 5.701, 0.974], [0.0, 7.126, 2.921], [2.016, 8.552, 2.921], [2.016, 9.977, 0.974], [0.0, 5.701, 4.868], [0.0, 7.126, 6.815], [2.016, 8.552, 6.815], [2.016, 9.977, 4.868], [4.031, 0.0, 0.974], [4.031, 1.425, 2.921], [6.047, 2.85, 2.921], [6.047, 4.276, 0.974], [4.031, 0.0, 4.868], [4.031, 1.425, 6.815], [6.047, 2.85, 6.815], [6.047, 4.276, 4.868], [4.031, 5.701, 0.974], [4.031, 7.126, 2.921], [6.047, 8.552, 2.921], [6.047, 9.977, 0.974], [4.031, 5.701, 4.868], [4.031, 7.126, 6.815], [6.047, 8.552, 6.815], [6.047, 9.977, 4.868]]}, "structure_after_relaxing": {"cell_A": [[8.062, 0.0, 0.0], [0.0, 11.402, 0.0], [0.0, 0.0, 7.769]], "symbols": ["Zn", "S", "Zn", "S", "Mg", "S", "Zn", "S", "Zn", "S", "Zn", "Se", "Zn", "Se", "Zn", "Se", "Zn", "S", "Zn", "Se", "Mg", "Se", "Zn", "Se", "Zn", "Se", "Zn", "Se", "Zn", "Se", "Zn", "Se"], "positions_A": [[0.015, 0.119, 0.982], [0.017, 1.538, 2.863], [2.004, 2.877, 2.889], [1.994, 4.282, 0.991], [0.003, 0.109, 4.858], [0.028, 1.535, 6.859], [1.949, 2.937, 6.82], [1.992, 4.253, 4.836], [0.072, 5.66, 1.04], [0.024, 7.081, 2.906], [1.941, 8.46, 2.89], [1.997, 10.028, 0.993], [0.068, 5.658, 4.789], [0.02, 7.081, 6.808], [2.013, 8.521, 6.823], [1.988, 9.923, 4.837], [4.02, 0.057, 1.032], [4.005, 1.543, 2.857], [6.044, 2.776, 2.886], [6.065, 4.304, 0.991], [4.03, 0.023, 4.769], [4.012, 1.533, 6.834], [6.123, 2.834, 6.823], [6.065, 4.267, 4.836], [3.956, 5.597, 0.979], [4.013, 7.094, 2.906], [6.126, 8.428, 2.887], [6.068, 10.028, 0.994], [3.958, 5.594, 4.849], [4.013, 7.084, 6.806], [6.051, 8.496, 6.827], [6.075, 9.907, 4.836]]}}, "second_layer": {"material": "Ge", "cell": "four atoms", "unstrained_a_by_Vegards_law_A": 5.65, "mean_strain_in_plane_percent": 0.9, "strain_along_growth_axis_percent": -0.31, "mean_tensile_stress_in_plane_GPa": 1.5, "mean_bond_lengths_A": {"Ge–Ge": 2.459}, "band_gap_eV": {"HSE06": 0.632, "HSE06 with spin–orbit coupling": 0.561}, "HSE06_valleys_above_conduction_edge_eV": {"L": [0.0, 0.0, 0.13, 0.13], "Γ": [0.04], "Δ": [0.35, 0.35, 0.4], "X": [0.56, 0.56, 0.51]}, "r2SCAN_splitting_of_top_two_valence_bands_eV": 0.067, "structure_before_relaxing": {"cell_A": [[4.031, 0.0, 0.0], [0.0, 5.701, 0.0], [0.0, 0.0, 3.974]], "symbols": ["Ge", "Ge", "Ge", "Ge"], "positions_A": [[0.0, 0.0, 0.993], [0.0, 1.425, 2.98], [2.016, 2.85, 2.98], [2.016, 4.276, 0.993]]}, "structure_after_relaxing": {"cell_A": [[4.031, 0.0, 0.0], [0.0, 5.701, 0.0], [0.0, 0.0, 3.983]], "symbols": ["Ge", "Ge", "Ge", "Ge"], "positions_A": [[-0.0, -0.003, 0.996], [0.0, 1.429, 2.987], [2.016, 2.847, 2.987], [2.016, 4.279, 0.996]]}}, "superlattice_before_relaxing": {"cell_A": [[8.062, 0.0, 0.0], [0.0, 11.402, 0.0], [0.0, 0.0, 31.468]], "symbols": ["Zn", "S", "Zn", "S", "Mg", "S", "Zn", "S", "Zn", "S", "Zn", "Se", "Zn", "Se", "Zn", "Se", "Zn", "S", "Zn", "Se", "Mg", "Se", "Zn", "Se", "Zn", "Se", "Zn", "Se", "Zn", "Se", "Zn", "Se", "Zn", "S", "Zn", "S", "Mg", "S", "Zn", "S", "Zn", "S", "Zn", "Se", "Zn", "Se", "Zn", "Se", "Zn", "S", "Zn", "Se", "Mg", "Se", "Zn", "Se", "Zn", "Se", "Zn", "Se", "Zn", "Se", "Zn", "Se", "Ge", "Ge", "Ge", "Ge", "Ge", "Ge", "Ge", "Ge", "Ge", "Ge", "Ge", "Ge", "Ge", "Ge", "Ge", "Ge", "Ge", "Ge", "Ge", "Ge", "Ge", "Ge", "Ge", "Ge", "Ge", "Ge", "Ge", "Ge", "Ge", "Ge", "Ge", "Ge", "Ge", "Ge", "Ge", "Ge", "Ge", "Ge", "Ge", "Ge", "Ge", "Ge", "Ge", "Ge", "Ge", "Ge", "Ge", "Ge", "Ge", "Ge", "Ge", "Ge", "Ge", "Ge", "Ge", "Ge", "Ge", "Ge", "Ge", "Ge", "Ge", "Ge", "Ge", "Ge"], "positions_A": [[0.015, 0.119, 0.982], [0.017, 1.538, 2.863], [2.004, 2.877, 2.889], [1.994, 4.282, 0.991], [0.003, 0.109, 4.858], [0.028, 1.535, 6.859], [1.949, 2.937, 6.82], [1.992, 4.253, 4.836], [0.072, 5.66, 1.04], [0.024, 7.081, 2.906], [1.941, 8.46, 2.89], [1.997, 10.028, 0.993], [0.068, 5.658, 4.789], [0.02, 7.081, 6.808], [2.013, 8.521, 6.823], [1.988, 9.923, 4.837], [4.02, 0.057, 1.032], [4.005, 1.543, 2.857], [6.044, 2.776, 2.886], [6.065, 4.304, 0.991], [4.03, 0.023, 4.769], [4.012, 1.533, 6.834], [6.123, 2.834, 6.823], [6.065, 4.267, 4.836], [3.956, 5.597, 0.979], [4.013, 7.094, 2.906], [6.126, 8.428, 2.887], [6.068, 10.028, 0.994], [3.958, 5.594, 4.849], [4.013, 7.084, 6.806], [6.051, 8.496, 6.827], [6.075, 9.907, 4.836], [0.015, 0.119, 8.751], [0.017, 1.538, 10.631], [2.004, 2.877, 10.657], [1.994, 4.282, 8.759], [0.003, 0.109, 12.627], [0.028, 1.535, 14.627], [1.949, 2.937, 14.588], [1.992, 4.253, 12.604], [0.072, 5.66, 8.809], [0.024, 7.081, 10.674], [1.941, 8.46, 10.659], [1.997, 10.028, 8.762], [0.068, 5.658, 12.557], [0.02, 7.081, 14.576], [2.013, 8.521, 14.592], [1.988, 9.923, 12.606], [4.02, 0.057, 8.801], [4.005, 1.543, 10.626], [6.044, 2.776, 10.654], [6.065, 4.304, 8.759], [4.03, 0.023, 12.537], [4.012, 1.533, 14.603], [6.123, 2.834, 14.591], [6.065, 4.267, 12.605], [3.956, 5.597, 8.748], [4.013, 7.094, 10.675], [6.126, 8.428, 10.655], [6.068, 10.028, 8.763], [3.958, 5.594, 12.618], [4.013, 7.084, 14.575], [6.051, 8.496, 14.596], [6.075, 9.907, 12.604], [0.0, 11.399, 16.533], [0.0, 1.429, 18.524], [2.016, 2.847, 18.524], [2.016, 4.279, 16.533], [0.0, 11.399, 20.516], [0.0, 1.429, 22.507], [2.016, 2.847, 22.507], [2.016, 4.279, 20.516], [0.0, 11.399, 24.498], [0.0, 1.429, 26.49], [2.016, 2.847, 26.49], [2.016, 4.279, 24.498], [0.0, 11.399, 28.481], [0.0, 1.429, 30.473], [2.016, 2.847, 30.473], [2.016, 4.279, 28.481], [0.0, 5.698, 16.533], [0.0, 7.13, 18.524], [2.016, 8.548, 18.524], [2.016, 9.98, 16.533], [0.0, 5.698, 20.516], [0.0, 7.13, 22.507], [2.016, 8.548, 22.507], [2.016, 9.98, 20.516], [0.0, 5.698, 24.498], [0.0, 7.13, 26.49], [2.016, 8.548, 26.49], [2.016, 9.98, 24.498], [0.0, 5.698, 28.481], [0.0, 7.13, 30.473], [2.016, 8.548, 30.473], [2.016, 9.98, 28.481], [4.031, 11.399, 16.533], [4.031, 1.429, 18.524], [6.047, 2.847, 18.524], [6.047, 4.279, 16.533], [4.031, 11.399, 20.516], [4.031, 1.429, 22.507], [6.047, 2.847, 22.507], [6.047, 4.279, 20.516], [4.031, 11.399, 24.498], [4.031, 1.429, 26.49], [6.047, 2.847, 26.49], [6.047, 4.279, 24.498], [4.031, 11.399, 28.481], [4.031, 1.429, 30.473], [6.047, 2.847, 30.473], [6.047, 4.279, 28.481], [4.031, 5.698, 16.533], [4.031, 7.13, 18.524], [6.047, 8.548, 18.524], [6.047, 9.98, 16.533], [4.031, 5.698, 20.516], [4.031, 7.13, 22.507], [6.047, 8.548, 22.507], [6.047, 9.98, 20.516], [4.031, 5.698, 24.498], [4.031, 7.13, 26.49], [6.047, 8.548, 26.49], [6.047, 9.98, 24.498], [4.031, 5.698, 28.481], [4.031, 7.13, 30.473], [6.047, 8.548, 30.473], [6.047, 9.98, 28.481]]}, "superlattice_after_relaxing": {"cell_A": [[8.062, 0.0, 0.0], [0.0, 11.402, 0.0], [0.0, 0.0, 31.468]], "symbols": ["Zn", "S", "Zn", "S", "Mg", "S", "Zn", "S", "Zn", "S", "Zn", "Se", "Zn", "Se", "Zn", "Se", "Zn", "S", "Zn", "Se", "Mg", "Se", "Zn", "Se", "Zn", "Se", "Zn", "Se", "Zn", "Se", "Zn", "Se", "Zn", "S", "Zn", "S", "Mg", "S", "Zn", "S", "Zn", "S", "Zn", "Se", "Zn", "Se", "Zn", "Se", "Zn", "S", "Zn", "Se", "Mg", "Se", "Zn", "Se", "Zn", "Se", "Zn", "Se", "Zn", "Se", "Zn", "Se", "Ge", "Ge", "Ge", "Ge", "Ge", "Ge", "Ge", "Ge", "Ge", "Ge", "Ge", "Ge", "Ge", "Ge", "Ge", "Ge", "Ge", "Ge", "Ge", "Ge", "Ge", "Ge", "Ge", "Ge", "Ge", "Ge", "Ge", "Ge", "Ge", "Ge", "Ge", "Ge", "Ge", "Ge", "Ge", "Ge", "Ge", "Ge", "Ge", "Ge", "Ge", "Ge", "Ge", "Ge", "Ge", "Ge", "Ge", "Ge", "Ge", "Ge", "Ge", "Ge", "Ge", "Ge", "Ge", "Ge", "Ge", "Ge", "Ge", "Ge", "Ge", "Ge", "Ge", "Ge"], "positions_A": [[0.005, 0.028, 0.98], [0.011, 1.395, 2.917], [1.998, 2.722, 2.894], [2.005, 4.163, 0.986], [-0.001, -0.05, 4.882], [0.021, 1.382, 6.863], [1.945, 2.777, 6.8], [1.989, 4.102, 4.832], [0.084, 5.641, 0.929], [0.022, 6.901, 2.935], [1.942, 8.263, 2.891], [2.005, 9.895, 1.018], [0.067, 5.498, 4.813], [0.014, 6.94, 6.809], [2.009, 8.377, 6.797], [1.985, 9.774, 4.804], [4.022, 0.013, 0.971], [3.999, 1.402, 2.89], [6.037, 2.623, 2.869], [6.054, 4.199, 0.969], [4.026, -0.129, 4.781], [4.009, 1.379, 6.832], [6.117, 2.685, 6.799], [6.061, 4.118, 4.815], [3.946, 5.588, 0.872], [4.011, 6.916, 2.936], [6.123, 8.229, 2.902], [6.055, 9.89, 1.046], [3.953, 5.435, 4.871], [4.006, 6.939, 6.812], [6.043, 8.349, 6.803], [6.07, 9.761, 4.811], [0.009, -0.038, 8.748], [0.012, 1.382, 10.627], [1.999, 2.719, 10.615], [1.991, 4.13, 8.729], [0.001, -0.059, 12.607], [0.011, 1.396, 14.615], [1.937, 2.875, 14.588], [1.987, 4.094, 12.535], [0.069, 5.508, 8.796], [0.019, 6.925, 10.666], [1.938, 8.303, 10.63], [1.992, 9.876, 8.737], [0.06, 5.483, 12.537], [0.012, 6.997, 14.528], [2.018, 8.491, 14.654], [1.986, 9.769, 12.563], [4.014, -0.095, 8.792], [4.0, 1.385, 10.624], [6.037, 2.622, 10.627], [6.06, 4.152, 8.736], [4.028, -0.146, 12.522], [4.024, 1.417, 14.578], [6.129, 2.811, 14.674], [6.062, 4.101, 12.575], [3.952, 5.45, 8.748], [4.011, 6.938, 10.681], [6.123, 8.275, 10.617], [6.061, 9.878, 8.733], [3.956, 5.413, 12.607], [4.026, 6.992, 14.537], [6.053, 8.483, 14.629], [6.074, 9.764, 12.54], [0.005, 11.472, 16.605], [0.002, 1.605, 18.53], [2.02, 3.012, 18.545], [2.008, 4.337, 16.492], [0.005, 11.55, 20.514], [0.005, 1.594, 22.501], [2.02, 3.011, 22.532], [2.021, 4.44, 20.537], [0.005, 11.56, 24.49], [0.001, 1.583, 26.484], [2.019, 2.998, 26.525], [2.019, 4.437, 24.529], [0.005, 11.57, 28.481], [0.002, 1.486, 30.54], [2.014, 2.903, 30.418], [2.02, 4.465, 28.508], [0.003, 5.735, 16.673], [0.003, 7.329, 18.537], [2.017, 8.742, 18.547], [2.016, 10.048, 16.479], [0.004, 5.857, 20.513], [0.006, 7.287, 22.508], [2.019, 8.704, 22.532], [2.022, 10.139, 20.55], [0.004, 5.855, 24.498], [0.002, 7.29, 26.483], [2.019, 8.703, 26.501], [2.019, 10.143, 24.515], [0.001, 5.875, 28.478], [0.014, 7.178, 30.546], [2.016, 8.592, 30.362], [2.019, 10.161, 28.48], [4.033, 11.443, 16.645], [4.037, 1.6, 18.543], [6.05, 3.018, 18.566], [6.061, 4.333, 16.516], [4.035, 11.555, 20.528], [4.035, 1.595, 22.512], [6.051, 3.009, 22.532], [6.049, 4.442, 20.549], [4.034, 11.558, 24.496], [4.037, 1.584, 26.485], [6.051, 3.003, 26.503], [6.052, 4.439, 24.517], [4.031, 11.575, 28.481], [4.031, 1.486, 30.542], [6.05, 2.876, 30.35], [6.047, 4.461, 28.478], [4.034, 5.716, 16.66], [4.036, 7.322, 18.522], [6.053, 8.746, 18.539], [6.053, 10.046, 16.461], [4.036, 5.862, 20.507], [4.034, 7.288, 22.503], [6.051, 8.703, 22.533], [6.049, 10.14, 20.549], [4.035, 5.853, 24.489], [4.036, 7.291, 26.468], [6.05, 8.709, 26.512], [6.052, 10.144, 24.519], [4.035, 5.881, 28.462], [4.019, 7.173, 30.533], [6.048, 8.573, 30.398], [6.048, 10.153, 28.507]]}, "run_times": ["r²SCAN+rVV10 relaxation of a strained layer in VASP, 2 runs (4 to 32 atoms): 109 to 2,483 s each on 16 vCPUs (AMD EPYC).", "r²SCAN and HSE06 levels of a strained layer in VASP, 2 runs (4 to 32 atoms): 152 to 1,955 s each on 16 vCPUs (AMD EPYC).", "r²SCAN levels of a strained layer, without and with spin–orbit coupling, in VASP, 2 runs (4 to 32 atoms): 39 to 967 s each on 16 vCPUs (AMD EPYC).", "r²SCAN relaxation of the superlattice in VASP (128 atoms): 2,976 s on 60 vCPUs (Intel Xeon)."]}